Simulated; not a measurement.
{"film": "amorphous In–Ga oxide (In:Ga = 1:1)", "defect": "one added H", "method": "Plane-wave PAW DFT in VASP 6.6.1, with the potentials In_d, Ga_d_GW, Zn, O and H, at 450 eV, in a periodic amorphous cell of about 72 metal atoms, made self-consistent at the one k-point (¼, ¼, ¼). Each run begins with a rough one in PBEsol, which in a charged cell gives a BRMIX warning, as it starts from neutral atoms. Every run is a single point at a structure that r²SCAN relaxed in our DFT code, in a cell that a learned potential had quenched. A defect's structure is a minimum from a search about one site. It needn't be the lowest there, nor its charge the stable one. The cell has one defect for about 100 O, and a uniform background cancels any charge. Its O are matched to the perfect film's by the least movement, which also names any vacant site, and a distance from the defect is from the nearest of that site and its H. The O K edge is the absorption of X-rays by one O's 1s electron, in the dipole approximation, as the mean of three polarisations. The cell is made self-consistent, without spin, with a whole 1s electron or half of one taken from that O and from the cell, in the meta-GGA r²SCAN or LAK. With that density held, the empty levels are found at four special k-points. A line's energy is its level, plus the cost in total energy of the whole hole in the same functional, plus one constant for each method, which puts crystalline ZnO's highest peak at 537.6 eV, the median of seven published spectra, which span 1.1 eV. Lines are Gaussians, 1 eV wide at half height, and there are no vibrations or excitations of a second electron. Everything is for 528 to 548 eV. The edge is where the cross-section first reaches 0.25 Mb, the mean energy is weighted by it, and a peak is a maximum that stands out by 3% of the highest. An initial-state shift is the depth of r²SCAN's 1s level with no hole, less the mean in the perfect cell. For that, the levels of the half of the atoms that lie furthest from the defect are aligned with the perfect cell's. The O is the hydroxyl's, or at a vacancy the one within 4 Å whose level the vacancy changes most, up or down. It's compared with the O at the same site of the perfect film. A film's spectrum would be the mean over all its O. The initial-state shifts aren't corrected for the charged defect's periodic images or background. In, Ga and Zn count as bonded to O within 2.65, 2.35 and 2.5 Å, and to H within 2.45, 2.2 and 2.25, and H to O within 1.3.", "film's_making": "The film is modelled by 8 cubic, periodic and stoichiometric cells of 180 atoms, with no surface and no hydrogen of their own. A learned potential cooled each from a melt, at 10 K/ps from 1,900 to 700 K, at no pressure. r²SCAN relaxed the cells to zero pressure, though a cube keeps a shear stress of about 1 GPa, and aged them: it put a vacancy (neutral, and +2) or a proton at each O, or a hydride beside each metal atom, relaxed, undid that and relaxed again, and kept any form that was over 0.04 eV lower with no O–O or metal–metal bond. A wider search can still find lower ones. A sputtered or ALD film isn't made so, and its structure may differ.", "known_errors": "At three sites in r²SCAN with a whole hole, a 3×3×3 mesh in place of the four k-points changed the cross-section by 1% on average, and moved the edge and peaks by at most 0.1 eV, though a faint peak can come or go. No larger cell was tried, and no second code has repeated a spectrum.", "lab_check": "Six measured peaks of crystalline β-Ga₂O₃, In₂O₃ and Mg(OH)₂ were compared with our nearest ones. On the scale that we had fixed beforehand, from the highest peaks of ZnO and MgO, r²SCAN's with a whole hole were 1.0 eV off on average, or 30% of the peaks' spacing, which misses our bar of 15%. That matched different peaks of MgO, so after seeing the spectra we set the scale here on ZnO alone. On it the miss is 0.5 eV (15%) with a whole hole in either functional, which is no fresh test. Half a hole does as well on the oxides, but gives no separate first peak in the hydroxide. The heights weren't checked, and we found no measured spectrum of a film like these or of a defect.", "series": "O K edges: added H atoms in amorphous In–Ga oxide (In:Ga = 1:1)", "cell": {"name": "cell 7, site 87", "atoms_with_no_defect": "In36 Ga36 O108", "side_Å": 13.26, "film's_density_g/cm³": 6.02}, "charge": "+1", "hydrogen_is": "a hydroxyl", "atoms_within_4_Å_of_the_defect_or_described_below,_by_their_numbers_in_this_cell,_xyz_in_Å": "H 180: 0.00 0.00 0.00; O 99: -0.93 0.23 0.21; O 98: 1.55 0.49 -0.98; Ga 54: -0.82 1.74 1.49; O 139: 1.29 -2.11 0.19; Ga 67: -2.12 -1.27 0.28; Ga 48: 0.30 1.02 -2.28; Ga 49: 1.62 -1.35 -1.44; O 87: 0.10 -1.05 -2.40; O 159: 0.77 2.47 0.96; O 76: -1.32 -2.91 0.02; O 128: -0.68 0.82 3.04; In 19: 2.72 1.70 0.31; In 29: -0.79 -1.42 3.15; O 82: -2.60 -1.26 2.06; O 80: 1.27 -1.22 3.12; O 167: 3.03 0.35 1.89; O 122: -3.28 -1.01 -1.12; In 14: 2.77 -1.72 1.59; O 156: -1.27 1.16 -3.21; O 154: -2.52 2.40 1.33; O 125: 0.61 3.00 -2.17; Ga 66: 0.38 -3.81 0.08", "O": "atom 99", "is": "a hydroxyl's O", "neighbours_(and_how_many_O_each_metal_has)": "Ga at 1.92 Å (4 O), Ga at 1.98 Å (4 O); H at 0.977 Å", "from_the_defect_Å": 0.98, "in_the_perfect_film": "Ga at 1.89 Å (4 O), Ga at 1.89 Å (4 O), Ga at 1.98 Å (5 O)", "moved_from_there_Å": 0.5, "initial-state_shift_in_r²SCAN_eV": 1.05, "of_which_the_change_from_the_perfect_film_eV": 0.86, "absorption_in_the_perfect_film": {"cross-section_in_Mb_at_every_0.5_eV_from_528_eV": {"r²SCAN, whole hole": "0.00 0.00 0.00 0.00 0.00 0.00 0.01 0.03 0.10 0.24 0.40 0.57 0.72 0.93 1.21 1.28 1.11 0.90 0.74 0.67 0.76 0.82 0.79 0.83 0.93 0.84 0.66 0.53 0.44 0.33 0.24 0.21 0.22 0.25 0.27 0.27 0.26 0.25 0.25 0.29 0.33", "r²SCAN, half a hole": "0.00 0.00 0.00 0.00 0.00 0.01 0.02 0.06 0.13 0.21 0.33 0.41 0.49 0.72 1.06 1.24 1.22 1.04 0.84 0.84 0.96 0.98 0.95 1.06 1.24 1.22 1.01 0.78 0.61 0.43 0.33 0.31 0.32 0.33 0.34 0.32 0.29 0.28 0.31 0.35 0.38", "LAK, whole hole": "0.00 0.00 0.00 0.00 0.00 0.00 0.01 0.04 0.12 0.25 0.41 0.58 0.72 0.95 1.21 1.24 1.05 0.87 0.73 0.65 0.71 0.76 0.74 0.78 0.87 0.81 0.65 0.53 0.44 0.33 0.24 0.21 0.22 0.26 0.27 0.27 0.26 0.24 0.25 0.28 0.31"}, "peaks_in_eV_(and_Mb)": {"r²SCAN, whole hole": "535.3 (1.29), 540.0 (0.93)", "r²SCAN, half a hole": "535.6 (1.25), 538.3 (0.99), 540.2 (1.26)", "LAK, whole hole": "535.3 (1.26), 540.1 (0.88)"}, "edge_eV": {"r²SCAN, whole hole": 532.55, "r²SCAN, half a hole": 532.68, "LAK, whole hole": 532.5}, "mean_energy_eV": {"r²SCAN, whole hole": 538.51, "r²SCAN, half a hole": 539.01, "LAK, whole hole": 538.48}}, "absorption_with_the_defect": {"cross-section_in_Mb_at_every_0.5_eV_from_528_eV": {"r²SCAN, whole hole": "0.00 0.00 0.00 0.00 0.00 0.00 0.00 0.00 0.00 0.01 0.03 0.09 0.20 0.37 0.54 0.66 0.84 1.21 1.72 1.73 1.25 0.98 0.95 1.15 1.17 0.87 0.66 0.56 0.49 0.45 0.42 0.39 0.34 0.28 0.25 0.28 0.28 0.27 0.28 0.31 0.33", "r²SCAN, half a hole": "0.00 0.00 0.00 0.00 0.00 0.00 0.00 0.00 0.00 0.02 0.05 0.10 0.18 0.29 0.36 0.42 0.55 0.73 0.94 1.07 1.11 1.09 1.10 1.40 1.76 1.68 1.27 0.94 0.77 0.67 0.58 0.55 0.48 0.41 0.39 0.37 0.34 0.32 0.35 0.37 0.37", "LAK, whole hole": "0.00 0.00 0.00 0.00 0.00 0.00 0.00 0.00 0.00 0.00 0.02 0.08 0.19 0.36 0.54 0.68 0.87 1.21 1.66 1.71 1.26 1.00 0.90 1.03 1.12 0.89 0.68 0.57 0.48 0.44 0.41 0.38 0.34 0.28 0.25 0.27 0.29 0.28 0.27 0.30 0.33"}, "peaks_in_eV_(and_Mb)": {"r²SCAN, whole hole": "537.2 (1.83), 539.8 (1.21)", "r²SCAN, half a hole": "540.1 (1.79)", "LAK, whole hole": "537.3 (1.78), 539.9 (1.13)"}, "edge_eV": {"r²SCAN, whole hole": 534.16, "r²SCAN, half a hole": 534.32, "LAK, whole hole": 534.18}, "mean_energy_eV": {"r²SCAN, whole hole": 539.42, "r²SCAN, half a hole": 540.26, "LAK, whole hole": 539.43}}, "change_from_the_perfect_film_eV": {"edge": {"r²SCAN, whole hole": 1.61, "r²SCAN, half a hole": 1.64, "LAK, whole hole": 1.69}, "mean energy": {"r²SCAN, whole hole": 0.91, "r²SCAN, half a hole": 1.25, "LAK, whole hole": 0.95}}, "run_times": ["r²SCAN ground state, with core levels and field gradients, in VASP, 2 runs (180 to 181 atoms): 663 to 722 s each on 16 vCPUs (AMD EPYC, Intel Xeon).", "r²SCAN single point with a core hole, and its absorption at that density, in VASP, 2 runs (180 to 181 atoms): 2,786 to 2,931 s each on 16 vCPUs (AMD EPYC).", "r²SCAN single point with half a core hole, and its absorption at that density, in VASP, 2 runs (180 to 181 atoms): 1,530 to 2,948 s each on 16 vCPUs (AMD EPYC, Intel Xeon).", "LAK single point with a core hole, and its absorption at that density, in VASP, 2 runs (180 to 181 atoms): 2,071 to 3,618 s each on 16 vCPUs (AMD EPYC).", "LAK ground state, with core levels and field gradients, in VASP, 2 runs (180 to 181 atoms): 566 to 903 s each on 16 vCPUs (AMD EPYC)."]}